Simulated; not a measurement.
{"material": "amorphous Si₈₈B₁₂ oxynitride with 85% N", "family": "silicate glasses and oxynitrides", "design": {"base": "Si", "second": "B", "second_percent": 12, "third": null, "third_percent": 0, "fourth": null, "fourth_percent": 0, "nitrogen": 85}, "nominal_atomic_percent": {"B": 5.08, "N": 49.0, "O": 8.65, "Si": 37.27}, "method": "One cell of this glass, which learned potentials quenched from the melt and DFT then relaxed. One cell's values scatter about the glass's. Springs kept the hot anions from pairing. So fast a quench leaves more disorder than a real glass has, and the composition may really crystallise or unmix. VASP then calculated the cells in r²SCAN+rVV10 at one k-point, without spin. A cell counts as relaxed if no force is over 0.15 eV/Å. A learned potential proposes how the ions follow a strain or a field, and directions in which it slides are pinned. That can leave one cell's modulus a fifth too high. The moduli are Voigt's averages, an upper bound. Neighbours are counted within 1.32 times the cation's usual distance to its three nearest anions, and their means are over the cations. The mean bond length averages each kind of bond's median. The formation energy is from the elements' crystals and molecules, whose runs had their own cutoff and k-meshes, with no correction. The electrons' responses are plain r²SCAN's. The spectrum is of independent electrons on a finer mesh, with the empty bands raised by HSE06's shift. Tauc's line is fitted where α is 30,000 to 200,000 per cm, and no gap is given where it ends well below the cells' lowest transitions. The index is at 633 nm, from ε∞ in a finite field, with that spectrum's dispersion.", "check_against_measurements": {"summary": "Against measurements on dense films and bulk glasses of oxides and oxynitrides, this method's mean error, and its root-mean-square error in a change, were: density 1% low and 5% (45 cases); Young's modulus 18% low and 21% (29 cases); index 1% high and 3% (34 cases); dielectric constant κ 3% low and 37% (76 cases); Tauc gap 13% low and 23% (31 cases, and 1 with no value). Over amorphous materials of all sorts, they were 1% high and 2% for 50 bond lengths, and 1% high and 13% for 53 coordination numbers. No formation energy or thermal conductivity was compared.", "properties": {"density": {"bar": "met", "least_change_taken_as_resolved": "12%"}, "Young's modulus": {"bar": "missed, with an error in a change of 21% (23% among films), against a bar of 11% and 64% for predicting no change", "least_change_taken_as_resolved": "26%"}, "refractive index": {"bar": "missed, with an error in a change of 4.1% among films, against a bar of 3.5% and 19% for predicting no change", "least_change_taken_as_resolved": "7%"}, "dielectric constant κ": {"bar": "missed, with an error in a change of 37% (45% among films), against a bar of 15% and 90% for predicting no change", "least_change_taken_as_resolved": "45%"}, "Tauc gap": {"bar": "missed, with an error in a change of 23%, against a bar of 9% and 39% for predicting no change", "least_change_taken_as_resolved": "26%"}, "mean bond length": {"bar": "missed, with an error in a change of 2.7% among films, against a bar of 2% and 22% for predicting no change", "least_change_taken_as_resolved": "4%"}, "mean coordination number": {"bar": "missed, with an error in a change of 13% (15% among films), against a bar of 10% and 69% for predicting no change", "least_change_taken_as_resolved": "17%"}}}, "atoms_in_the_cell": {"B": 5, "N": 49, "O": 8, "Si": 37}, "density_g_per_cm3": 2.772, "youngs_modulus_gpa": 205.257, "mean_coordination": 3.857, "mean_bond_length_angstrom": 1.705, "formation_energy_ev_per_atom": -1.24, "static_dielectric_constant": 6.975, "refractive_index": 1.928, "tauc_gap_ev": 4.41, "bulk_modulus_gpa": 139.831, "shear_modulus_gpa": 81.753, "electronic_dielectric_constant": 3.619, "hse06_gap_between_levels_at_gamma_ev": 4.288, "failures": [], "structure_from_the_learned_potential": {"cubic_cell_side_angstrom": 10.465, "positions_angstrom": {"B": [[6.349, 0.36, 3.201], [2.365, 5.49, 0.465], [6.756, 7.1, 9.14], [0.518, 9.46, 9.051], [5.653, 4.999, 8.067]], "N": [[4.551, 7.772, 5.176], [9.505, 8.462, 3.244], [10.327, 10.251, 5.293], [5.831, 9.842, 7.003], [0.533, 5.996, 2.77], [1.668, 8.229, 4.376], [2.911, 5.747, 4.509], [3.832, 2.682, 0.502], [1.55, 8.753, 9.696], [3.826, 3.377, 3.227], [8.315, 5.179, 4.954], [9.84, 2.255, 4.328], [3.499, 9.812, 6.194], [6.256, 4.244, 7.018], [2.141, 0.562, 0.527], [3.787, 5.462, 0.595], [5.735, 5.351, 3.838], [7.001, 6.789, 0.064], [5.067, 2.567, 5.041], [2.115, 1.745, 4.916], [0.155, 1.528, 7.105], [0.621, 4.909, 5.741], [4.208, 8.543, 0.32], [7.121, 3.26, 3.274], [8.734, 4.576, 10.023], [7.797, 0.505, 3.598], [9.631, 3.504, 1.84], [1.429, 2.933, 2.44], [3.166, 3.995, 6.387], [0.077, 6.636, 8.727], [3.678, 0.143, 9.069], [7.887, 1.974, 0.568], [7.626, 2.542, 5.952], [8.186, 5.888, 2.229], [0.298, 9.189, 7.706], [1.936, 6.804, 0.658], [6.24, 4.125, 0.877], [4.626, 4.291, 8.81], [10.169, 0.629, 2.012], [2.375, 2.51, 8.683], [9.929, 7.475, 5.918], [4.75, 1.884, 7.473], [9.672, 7.529, 0.635], [5.99, 1.028, 1.893], [7.899, 9.545, 1.158], [3.574, 7.144, 2.691], [7.532, 8.321, 8.913], [2.194, 7.058, 6.83], [0.004, 2.143, 10.004]], "O": [[0.266, 4.018, 8.296], [1.39, 4.518, 0.464], [8.365, 10.463, 7.426], [5.523, 10.14, 4.053], [6.62, 0.231, 9.463], [10.114, 10.174, 9.835], [6.097, 6.293, 8.273], [8.798, 5.213, 7.275]], "Si": [[3.652, 3.224, 7.819], [9.7, 5.154, 8.702], [5.934, 2.608, 6.476], [7.434, 5.112, 3.527], [8.152, 2.019, 4.386], [0.585, 1.442, 5.384], [3.015, 2.695, 1.991], [2.893, 8.242, 5.725], [2.032, 6.79, 3.449], [5.077, 9.377, 5.479], [6.75, 2.625, 1.645], [7.545, 5.326, 0.658], [9.758, 5.799, 5.665], [3.625, 7.188, 1.016], [0.581, 7.532, 7.301], [7.051, 0.455, 0.542], [8.117, 8.163, 0.116], [8.893, 9.985, 2.564], [0.63, 4.42, 1.931], [0.683, 2.481, 8.435], [7.093, 9.792, 8.151], [3.303, 2.84, 4.992], [9.198, 3.02, 0.239], [3.058, 1.524, 9.89], [4.321, 0.176, 7.5], [3.012, 9.494, 10.198], [9.896, 10.431, 6.946], [4.412, 6.487, 4.038], [7.784, 4.267, 6.322], [5.386, 3.656, 3.795], [9.604, 6.981, 2.278], [0.425, 0.71, 0.436], [4.687, 4.166, 0.056], [0.688, 7.378, 10.195], [0.02, 8.65, 4.7], [10.387, 2.188, 2.732], [2.179, 5.393, 6.006]]}}, "structure_relaxed_by_dft": {"cubic_cell_side_angstrom": 10.454, "positions_angstrom": {"B": [[6.332, 0.346, 3.207], [2.35, 5.406, 0.483], [6.732, 7.125, 9.135], [0.688, 9.5, 9.071], [5.579, 5.058, 8.058]], "N": [[4.541, 7.75, 5.171], [9.489, 8.487, 3.248], [10.292, 10.243, 5.343], [5.825, 9.859, 6.994], [0.535, 6.05, 2.73], [1.649, 8.238, 4.372], [2.89, 5.744, 4.443], [3.967, 2.624, 0.458], [1.688, 8.731, 9.706], [3.796, 3.106, 3.113], [8.236, 5.212, 4.96], [9.786, 2.28, 4.383], [3.495, 9.786, 6.206], [6.207, 4.292, 7.029], [2.177, 0.998, 0.835], [3.759, 5.316, 0.732], [5.664, 5.3, 3.764], [7.041, 6.794, 0.052], [5.027, 2.589, 5.051], [2.076, 1.671, 4.916], [0.146, 1.538, 7.136], [0.573, 4.944, 5.677], [4.453, 8.184, 0.07], [7.086, 3.243, 3.272], [8.745, 4.597, 10.006], [7.769, 0.502, 3.618], [9.563, 3.546, 1.862], [1.398, 3.022, 2.508], [3.1, 3.961, 6.353], [0.087, 6.649, 8.724], [3.668, 0.072, 9.065], [7.857, 1.989, 0.539], [7.571, 2.571, 5.97], [8.166, 5.916, 2.242], [0.363, 9.198, 7.752], [1.996, 6.756, 0.586], [6.267, 4.139, 0.858], [4.555, 4.346, 8.8], [10.136, 0.697, 2.065], [2.376, 2.43, 8.694], [9.886, 7.505, 5.94], [4.734, 1.906, 7.502], [9.694, 7.554, 0.633], [6.0, 1.004, 1.889], [7.924, 9.559, 1.138], [3.588, 7.23, 2.659], [7.527, 8.338, 8.893], [2.183, 7.04, 6.8], [10.427, 2.182, 10.005]], "O": [[0.317, 4.041, 8.259], [1.313, 4.508, 0.45], [8.379, 0.028, 7.498], [5.508, 10.109, 4.062], [6.56, 0.235, 9.461], [10.344, 10.209, 9.914], [6.028, 6.35, 8.272], [8.79, 5.216, 7.273]], "Si": [[3.598, 3.241, 7.818], [9.718, 5.153, 8.694], [5.886, 2.656, 6.481], [7.383, 5.093, 3.509], [8.105, 2.02, 4.414], [0.543, 1.447, 5.408], [2.877, 2.426, 1.848], [2.878, 8.227, 5.705], [2.022, 6.829, 3.41], [5.067, 9.354, 5.479], [6.722, 2.623, 1.629], [7.56, 5.334, 0.661], [9.69, 5.826, 5.663], [3.682, 7.038, 0.998], [0.581, 7.536, 7.294], [7.044, 0.467, 0.539], [8.128, 8.172, 0.099], [8.883, 10.014, 2.572], [0.601, 4.438, 1.952], [0.682, 2.491, 8.459], [7.077, 9.808, 8.155], [3.262, 2.776, 4.912], [9.166, 3.045, 0.255], [3.123, 1.491, 9.927], [4.315, 0.217, 7.468], [3.315, 9.07, 9.817], [9.902, 10.426, 7.003], [4.395, 6.481, 4.003], [7.732, 4.296, 6.333], [5.303, 3.586, 3.719], [9.582, 7.008, 2.283], [0.479, 0.846, 0.546], [4.699, 4.118, 0.057], [0.71, 7.366, 10.193], [10.454, 8.667, 4.708], [10.354, 2.263, 2.796], [2.145, 5.369, 5.945]]}}, "run_times": ["melt and quench on the learned potential PET-MAD-S 1.6 (with VASP's single points, to correct its pressure), 6 runs (97 to 99 atoms): 3,189 to 4,497 s each on 4 vCPUs (Intel Xeon).", "r²SCAN+rVV10 relaxation in VASP, 6 runs (97 to 99 atoms): 163 to 507 s each on 16 vCPUs (AMD EPYC, Intel Xeon).", "r²SCAN response to a field in VASP, 4 runs (97 to 99 atoms): 608 to 880 s each on 16 vCPUs (AMD EPYC).", "r²SCAN+rVV10 force constants in VASP, 4 runs (97 to 99 atoms): 382 to 619 s each on 16 vCPUs (AMD EPYC, Intel Xeon).", "r²SCAN+rVV10 elastic constants in VASP, 6 runs (97 to 99 atoms): 424 to 892 s each on 16 vCPUs (AMD EPYC, Intel Xeon).", "HSE06 levels in VASP, 4 runs (97 to 99 atoms): 65 to 130 s each on 16 vCPUs (AMD EPYC, Intel Xeon).", "r²SCAN optical spectrum in VASP, 4 runs (97 to 99 atoms): 202 to 447 s each on 16 vCPUs (AMD EPYC, Intel Xeon)."]}